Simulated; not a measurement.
{"formula": "BaSrCuTe3", "space_group": "Cmcm", "property": "orbital make-up of the electronic states", "method": {"name": "r²SCAN+rVV10, with Löwdin's projections of the states", "program": "our DFT code", "known_error": "In our tests on 61 crystals, our DFT code and VASP agreed within 0.05 eV on a centre and 1 point on a share nine times in ten, but another choice of orbitals often changes a share by 10 to 60% of itself, and typically moves a centre by 0.1 eV, or by 0.3 for an early metal's d and 0.7 for a metal's p."}, "notes": ["Our DFT code projects the states on free atoms' orbitals, made orthogonal by Löwdin's method, and our own script averages over energy, so counts and shares are approximate.", "A shell's centre is the mean energy of the middle 80% of its filled states, over all its element's atoms, and its marks are the means around their 10% and 90% points. Its count includes its share of the bonds, so a formally empty shell has one too.", "Energies are from the Fermi level, and states are counted down to −12 eV, or −17 for Ba 5p, Te 5s and Te 5p. A shell may have gaps between its marks, so its centre is a mean and needn't be a level. Weight in a distant band can pull a mark far out, and the centre too.", "Densities of states are of both spins, and are converged to about 5%, except beside narrow peaks and in dips. Those at the Fermi level are averaged over about 0.1 eV, so beside a steep edge they take in its tail.", "The rest of the states lies in shells that aren't named, such as most elements' outer s, or in no orbital, as between the atoms. Most metals' empty p shells aren't projected on, so their neighbours' counts and shares take in part of that weight.", "The empty d shells of Ba and Sr are projected on for the shares, and not for the counts.", "The d shells of Ba and Sr are wide enough to take in part of the neighbours' states, so their weight at the Fermi level can be too high.", "These states are calculated without spin–orbit coupling, which would split Ba 5p and Te 5p."], "values": {"filled_shells": {"Ba 5p": {"electrons_per_atom": 6.0, "centre_eV": -13.06, "lower_mark_eV": -13.2, "upper_mark_eV": -12.4}, "Cu 3d": {"electrons_per_atom": 9.8, "centre_eV": -2.26, "lower_mark_eV": -3.0, "upper_mark_eV": -1.0}, "Te 5s": {"electrons_per_atom": 1.8, "centre_eV": -10.28, "lower_mark_eV": -11.0, "upper_mark_eV": -9.1}, "Te 5p": {"electrons_per_atom": 5.1, "centre_eV": -1.8, "lower_mark_eV": -3.5, "upper_mark_eV": -0.4}}, "states_at_the_fermi_level_per_eV_per_atom": 0.52, "mean_states_per_eV_per_atom_in_ranges_from_the_fermi_level": {"−1.5 to 0 eV": 1.02, "−0.3 to 0 eV": 0.75, "0 to 0.3 eV": 0.47, "0 to 1.5 eV": 0.11}, "shares_at_the_fermi_level_percent": {"Te 5p": 73, "Cu 3d": 16, "Sr 4d": 4, "Ba 5d": 3, "Te 5s": 1, "the rest": 3}, "states_at_the_fermi_level_per_eV_per_atom_of_its_element": {"Ba 5d": 0.1, "Sr 4d": 0.13, "Cu 3d": 0.49, "Te 5s": 0.007, "Te 5p": 0.75}}, "structure": {"cell": {"a": 4.571, "b": 13.893, "c": 12.552}, "sites": [["Ba", "4c", 0, 0.2556, 0.25], ["Sr", "4a", 0, 0, 0], ["Cu", "4c", 0, 0.5443, 0.25], ["Te", "4c", 0, 0.95, 0.25], ["Te", "8f", 0, 0.3457, 0.5765]], "relaxed_in": "r²SCAN+rVV10", "starting_structure": "a calculated one from the Alexandria database"}, "ground_state": {"method": "r²SCAN+rVV10", "program": "our DFT code", "energy_above_hull_meV_per_atom": 97, "magnetic_order": "none"}, "notes_on_the_results": {"notes": ["Within 1.5 eV of the Fermi level the density of states, per eV and atom and averaged over about 0.1 eV, is highest (1.74) at the lower end of that range. Within 1.5 eV of the Fermi level it is lowest (0.000) at +1.15 eV."]}, "run_times": {"this_property": ["Our DFT code, r²SCAN+rVV10 single point with density of states, 2 runs (12 atoms, 192 k-points, 1,350-point k-mesh for the density of states): 2.0 to 2.4 min each on 16 vCPUs (Intel Xeon).", "Of these, the runs added for the analysis of the shells (methods run: r²SCAN+rVV10) used 39 vCPU-minutes.", "Of these, the runs added for the analysis of the Fermi level (methods run: r²SCAN+rVV10) used 32 vCPU-minutes.", "A calculation may also rest on runs that weren't added for it."]}}